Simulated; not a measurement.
{"step": "CH3NH2* → CH2NH2* + H*", "face": "tetragonal WSi₂(112)", "about": "Part of a network of reactions for the thermal atomic layer deposition of WSi2 on itself. The slab was cut from the crystal at rev-vdW-DF2's lattice (a = 3.226, c = 7.858 Å), and is 8.4 Å thick, with its lowest 57% of atoms held and Si outermost. In rev-vdW-DF2 it had the lowest surface energy of 19 endings of 9 low-index faces that aren't polar, each in its smallest cell, at chemical potentials midway between those of the film's equilibria with its two neighbouring solids. In rev-vdW-DF2's tests of this slab with Cl, CO and an adatom, a finer k-mesh than the energies' moved an energy of adsorption by up to 0.005 eV (0.3%), a wider cell (where the site was the same) by 0.04 eV (2.4%), and more held layers by 0.09 eV (5.5%), where the percentages are of those energies' mean size. Its outer atoms shift off their symmetric places, in patterns that lie within 0.02 eV a cell of one another. The film is taken to be this form of the crystal, though it may grow in another, or be amorphous.", "method": "Plane-wave PAW DFT in our DFT code. rev-vdW-DF2 made the structures and vibrations, from starts that learned potentials proposed, and r²SCAN+rVV10, optB88-vdW and RPBE are single points on those structures. optB88-vdW is close kin to rev-vdW-DF2, so their agreement shows little, and RPBE has no dispersion, so it binds large fragments too weakly. A star marks what is adsorbed. Each fragment is alone in its cell on a clean face, where a film that grows is crowded and rough. Energies are electronic, with no zero-point energy unless they say so. The slab is W24Si60, with its lowest 48 atoms held, in a cell of 1.24 nm² by 25 Å, with a dipole correction. Its k-mesh is 2×2 shifted for structures and 3×3 for energies, which are extrapolated from a Gaussian smearing of 0.2 eV. Each energy had a search for lower electronic states. rev-vdW-DF2's also tested for a magnet, and the other methods have spin only where it found one. Wavenumbers are with the slab held still, so by the reduced mass the stretch of a bond to one of its atoms is too low, by up to about half where that atom is much the lighter. Reactants and products are each at their lowest found, and apart, from runs that aren't among those timed here. Free molecules and solids were relaxed in rev-vdW-DF2 too, in cells and meshes of their own, and each method has one cutoff for them and the slab. Atoms count as bonded within 1.22 times the sum of their covalent radii plus 0.1 Å, and hollows of different stacking aren't told apart.", "search": "The learned potential PET-MAD began 18 scans and 40 guesses with the bonds half made, and refined the lowest, which it also tried at 24 other places. Another learned potential climbed from 32 copies of the lowest tops. DFT tried 3 of the lowest paths, and a lower one may exist. Moves between sites and conformers are taken to be faster than the step. One calculator jumped between all these structures, which is the likely cause of any warning on its trajectory's energy.", "known_errors": ["Against 15 barriers of small molecules on Ru, Rh, Ir and NiAl, derived from measurements (three are those of functionals that match molecular beams, one of them RPBE), the mean absolute error was 0.41 eV (46% of the mean size) in rev-vdW-DF2, 0.50 (55%) in r²SCAN+rVV10, 0.35 (39%) in optB88-vdW and 0.16 (18%) in RPBE. On average rev-vdW-DF2 put the 7 from the gas 0.56 eV (77%) too low, the 5 splittings on the surface 0.29 eV (31%) too low and the 3 recombinations 0.28 eV (22%) too high. In rev-vdW-DF2, 29 differences between them of over 0.2 eV (0.87 on average) were 58% off, and 86% had the right sign. So rev-vdW-DF2 missed our pass mark (0.2 eV and 25%, with differences under 50% off and 85% right in sign). RPBE met it. Trends between faces are barely tested. No measured case had a halogen, a precursor or a large ligand, or was on Mo or a silicide.", "A random 162 steps were searched again on PET-MAD alone, about three times as hard and from another seed. In rev-vdW-DF2 its top was over 0.1 eV lower (about 14% of a typical barrier) in 24, and that much higher in 11. Only 10 of the lower ones were converged saddles that lead to the products, and those were at most 0.5 eV lower.", "As a test of the program alone, VASP made r²SCAN+rVV10 single points on the same structures for 1099 steps of smaller fragments without spin. Its barriers differed from our DFT code's by a mean 0.004 eV (0.6% of their mean size), and by at most 0.03."], "outcome": "The top is a saddle that was converged on DFT's forces, with a negative curvature along its mode. DFT relaxations from its two sides gave the structures before and after it. Those could stop at 0.05 eV/Å, so either may be a shelf and no true minimum.", "top_above_the_reactants_eV": {"rev-vdW-DF2": 1.65, "r²SCAN+rVV10": 1.84, "optB88-vdW": 1.63, "RPBE": 1.67, "range": "0.21 eV, 12% of their mean size (0.21 eV without RPBE)"}, "top_above_the_free_molecule_eV": {"rev-vdW-DF2": 0.37, "r²SCAN+rVV10": 0.39, "optB88-vdW": 0.36, "RPBE": 0.92, "range": "0.56 eV, 110% of their mean size (0.03 eV without RPBE)", "signs": "agree"}, "reaction_energy_eV": {"rev-vdW-DF2": -0.04, "r²SCAN+rVV10": -0.05, "optB88-vdW": -0.05, "RPBE": 0.04, "range": "0.09 eV, of values near zero (0.01 eV without RPBE)", "signs": "differ, but only by RPBE's"}, "rates": {"about": "By transition-state theory, at kT/h over the highest in free energy of the top and the two sides, with no tunnelling, diffusion or count of equivalent paths. Where two fragments meet, a constant is per site, and is to be multiplied by both coverages. The adsorbate's atoms vibrate harmonically on a rigid slab, with imaginary modes and those under 50 cm⁻¹ raised to that, which understates the entropy of what is loosely bound.", "°C": [200, 300, 400], "forward": {"rev-vdW-DF2_zero_point_change_to_the_top_eV": -0.2, "rev-vdW-DF2_prefactor_over_the_top_at_300_°C_per_s": "8.4e+12", "log10_rate_constant_per_s": {"rev-vdW-DF2": [-2.7, 0.1, 2.1], "r²SCAN+rVV10": [-4.7, -1.5, 0.7], "optB88-vdW": [-2.4, 0.4, 2.3], "RPBE": [-2.8, 0.0, 2.0], "range": [2.3, 1.9, 1.6], "range_without_RPBE": [2.3, 1.9, 1.6]}}, "backward": {"rev-vdW-DF2_zero_point_change_to_the_top_eV": -0.07, "rev-vdW-DF2_prefactor_over_the_top_at_300_°C_per_s": "6.9e+13", "log10_rate_constant_per_s": {"rev-vdW-DF2": [-3.5, -0.4, 1.8], "r²SCAN+rVV10": [-5.6, -2.1, 0.3], "optB88-vdW": [-3.4, -0.3, 1.9], "RPBE": [-2.9, 0.1, 2.2], "range": [2.7, 2.2, 1.9], "range_without_RPBE": [2.2, 1.8, 1.6]}}, "from_the_gas": {"about": "Of an ideal gas that is trapped at every collision, and then either leaves or takes this step, on 15 sites a nm².", "collisions_per_site_and_s_at_10_Pa": [14000.0, 13000.0, 12000.0], "log10_chance_per_collision": {"rev-vdW-DF2": [-6.7, -6.0, -5.5], "r²SCAN+rVV10": [-6.9, -6.2, -5.6], "optB88-vdW": [-6.6, -5.9, -5.4], "RPBE": [-12.6, -10.9, -9.7], "range": [6.0, 5.0, 4.3], "range_without_RPBE": [0.3, 0.3, 0.2]}}}, "in_rev-vdW-DF2": {"apart": {"CH3NH2*": "N to 1 Si", "CH2NH2*": "C to 1 Si; N to 1 Si", "H*": "H to 1 Si"}, "along_the_path": {"before": {"eV_against_the_top_on_the_structures_mesh": -0.69, "parting_C1–H4_Å": 1.12, "bonded": "no bond to the slab"}, "top": {"eV_against_the_top_on_the_structures_mesh": 0.0, "parting_C1–H4_Å": 2.38, "bonded": "H to 1 Si"}, "after": {"eV_against_the_top_on_the_structures_mesh": -0.76, "parting_C1–H4_Å": 3.13, "bonded": "C to 1 Si; H to 1 Si"}}, "at_the_top": {"bonds_to_the_slab_Å": {"H4–Si(s)": [1.52]}, "own_bonds_Å": {"C1–H2": 1.09, "C1–H3": 1.09, "C1–N5": 1.31, "N5–H6": 1.03, "N5–H7": 1.02}, "bader_charge_e": -0.14, "bader_charges_e": {"C1": 0.57, "H2": 0.09, "H3": 0.1, "H4": -0.62, "N5": -1.15, "H6": 0.43, "H7": 0.43}, "work_function_eV": {"clean": 4.63, "with_it": 3.72}, "largest_move_of_a_slab_atom_Å": 0.11, "wavenumbers_cm-1": "58i 71 95 127 186 246 445 587 653 826 840 913 1285 1323 1475 1588 1903 3066 3146 3200 3470", "structure_Å": "C1 0.00 0.00 2.72; H2 -0.62 0.56 3.41; H3 -0.22 -1.04 2.46; H4 -1.89 0.93 1.60; N5 1.09 0.54 2.24; H6 1.67 0.04 1.55; H7 1.33 1.52 2.41; Si(s) -1.86 0.97 0.08"}}, "notes": ["No barrier was sought between the gas and its adsorbed state."], "run_times": ["a search for a fragment's poses with the learned potential PET-MAD (91 atoms): 244 s on 16 vCPUs (Intel Xeon).", "a search for a step's saddles with the learned potential PET-MAD (91 atoms): 1,321 s on 16 vCPUs (AMD EPYC).", "rev-vdW-DF2 search for a saddle and its ends in our DFT code, with the learned potential PET-MAD choosing the steps, 2 runs (91 atoms): 515 to 1,085 s each on 16 vCPUs (AMD EPYC, Intel Xeon).", "rev-vdW-DF2 relaxation of a slab in our DFT code (84 atoms): 26 s on 16 vCPUs (AMD EPYC).", "rev-vdW-DF2 single point on a slab in our DFT code, with a search for lower electronic states, 3 runs (84 to 91 atoms): 16 to 366 s each on 16 vCPUs (AMD EPYC).", "r²SCAN+rVV10 single point on a slab in our DFT code, with a search for lower electronic states, 2 runs (84 to 91 atoms): 82 to 470 s each on 16 vCPUs (AMD EPYC, Intel Xeon).", "optB88-vdW single point on a slab in our DFT code, with a search for lower electronic states, 2 runs (84 to 91 atoms): 29 to 57 s each on 16 vCPUs (AMD EPYC).", "RPBE single point on a slab in our DFT code, with a search for lower electronic states, 2 runs (84 to 91 atoms): 19 to 33 s each on 16 vCPUs (AMD EPYC).", "searches for saddles and their ends with a learned potential, and not DFT (91 atoms): 30 s on one shared H100.", "rev-vdW-DF2 force constants of an adsorbate by finite differences in our DFT code, 2 runs (91 atoms): 321 to 858 s each on 16 vCPUs (AMD EPYC, Intel Xeon)."]}